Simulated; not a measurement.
{"formula": "MnS", "space_group": "F-43m", "property": "electronic permittivity and Born charges", "method": {"name": "HSE06 perturbation theory, with the ions held, on the structure from r²SCAN, in its magnetic order and averaged over that order's domains", "program": "dft", "known_error": "In our tests of HSE06 on 15 magnetic insulators, beside four in which it gave no value or didn't finish, the electronic permittivity was typically 6% from the measured one, and no crystal's mean error was much over 10%, except in two compounds of Eu, whose values were 20 and 51% too high."}, "notes": ["The indices and the reflectance, at normal incidence, hold well below the gap and above the vibrations, and the polarisability is by Clausius and Mossotti's relation.", "The structure's stability wasn't tested in HSE06.", "The remaining notes are on the crystal's structure and ground state.", "r²SCAN can choose the wrong magnetic order, or give one to a crystal that really has none."], "caution": "The crystal's structure or ground state is in some doubt; see the notes after the results.", "values": {"electronic_permittivity": 5.08, "refractive_index": 2.25, "principal_refractive_indices": [2.254, 2.254, 2.254], "birefringence": 0.0, "reflectance_below_the_gap": 0.148, "electronic_polarisability_Å3_per_formula_unit": 5.85, "electronic_permittivity_tensor": [[5.08, 0, 0], [0, 5.08, 0], [0, 0, 5.08]], "born_charges_e": [{"site": "Mn", "mean": 1.89}, {"site": "S", "mean": -1.89}]}, "measured": ["Measured on MnS (α): electronic permittivity 6.8 (polycrystal, polished pressed powder, infrared reflectivity dispersion analysis).", "Measured on MnS (α, Fm-3m): electronic permittivity 6.2.", "Measured on MnS (Fm-3m): refractive index 2.7 (at 589 nm, 6-coordinate polymorph).", "Measured on MnS (alabandite, Fm-3m): refractive index 2.7 (at 671 nm)."], "structure": {"cell": {"a": 5.541}, "sites": [["Mn", "4a", 0, 0, 0], ["S", "4c", 0.25, 0.25, 0.25]], "relaxed_in": "r²SCAN", "starting_structure": "a measured one from the Crystallography Open Database"}, "ground_state": {"method": "r²SCAN", "program": "dft", "energy_above_hull_meV_per_atom": 0, "magnetic_order": "antiferromagnetic"}, "notes_on_the_results": {"notes": ["The remaining notes are on the crystal's structure and ground state.", "In its magnetic order, a distortion strains the crystal by up to 0.5%, which is averaged out in the structure that is given.", "Without a U, the gap in r²SCAN of a compound with moments on an open d shell can be several times too narrow."]}, "run_times": {"this_property": ["HSE06 single point (8 atoms, 32 k-points, spin-polarised): 11 s on 16 vCPUs (AMD EPYC).", "HSE06 DFPT permittivity and Born charges with their ground state (8 atoms, 32 k-points, further k-points of its own for the field's response, spin-polarised): 2.4 min on 16 vCPUs (AMD EPYC).", "Together these used 41 vCPU-minutes."]}}